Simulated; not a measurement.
{"formula": "KTlAgF6", "space_group": "C2", "property": "a calculation that gave no result", "of": {"calculation": "magnetocrystalline anisotropy", "settings": {"functional": "r2SCAN", "self-consistent": false}}, "method": {"name": "magnetocrystalline anisotropy, for the crystal as relaxed in r²SCAN", "program": "dft"}, "notes": ["The remaining notes are on the crystal's structure and ground state.", "r²SCAN can choose the wrong magnetic order, or give one to a crystal that really has none."], "caution": "The crystal's structure or ground state is in some doubt; see the notes after the results.", "structure": {"cell": {"a": 6.135, "b": 9.838, "c": 5.471, "beta": 92.37}, "sites": [["K", "2a", 0, 0, 0], ["Tl", "2b", 0, 0.6658, 0.5], ["Ag", "2b", 0, 0.3241, 0.5], ["F", "4c", 0.1427, 0.4889, 0.6977], ["F", "4c", 0.1641, 0.8015, 0.7425], ["F", "4c", 0.1852, 0.1737, 0.6917]], "relaxed_in": "r²SCAN", "starting_structure": "a calculated one from the Alexandria database"}, "ground_state": {"method": "r²SCAN", "program": "dft", "energy_above_hull_meV_per_atom": 62, "magnetic_order": "ferromagnetic", "kind_of_order_is_decided_in_this_method": false}, "notes_on_the_results": {"notes": ["The anisotropy is not settled, since second variation couldn't be solved, and self-consistent runs alone aren't made for an order of so low a symmetry. The finest k-mesh has 64 points, with a smearing of 0.05 eV.", "The remaining notes are on the crystal's structure and ground state.", "The magnetic order is undecided, since the lowest states are too close to rank with confidence.", "The gap depends on the order: in r²SCAN and on the same k-points, another state, with opposed spins and no net moment, has a gap that is 0.05 eV wider.", "Without a U, the gap in r²SCAN of a compound with moments on an open d shell can be several times too narrow."]}, "run_times": {"this_calculation": ["r²SCAN single point with force-theorem magnetic anisotropy, stopped by an error (9 atoms, 64 k-points, spin-polarised): 27 s on 16 vCPUs (Intel Xeon).", "r²SCAN single point (9 atoms, 64 k-points, spin-polarised): 20 s on 4 vCPUs (Intel Xeon).", "pymatgen, Ewald sums of magnetic dipoles: 1 s on 4 vCPUs (Intel Xeon).", "Together these used 8.6 vCPU-minutes."]}}